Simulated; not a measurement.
{"material": "amorphous SiO₂/largely crystalline HfO₂ with an oxide layer of 75% Al and 25% Ce", "family": "dipole layers between amorphous silica and largely crystalline hafnia", "design": {"dopant": "Al", "codopant": "Ce", "share": 25}, "added_cations_1e14_per_cm2": {"Al": 5.44, "Ce": 1.81}, "method": "Learned potentials made this structure. NEP89 quenched the two films, and PET-MAD relaxed them, and then, with every mass set to 25 u, melted the middle of the stack at 5000 K, held it at 3200 K for 4.5 ps, cooled it to 1400 K in 9 ps and then to 100 K, and relaxed it. r²SCAN at 500 eV (PAW, Γ point, dipole correction) then relaxed it for up to 12 steps, towards 0.12 eV/Å. Atoms tagged 0 stayed where the potentials put them, and those tagged 2 moved as one body. The undoped stacks' and crystalline oxides' values were calculated beforehand in the DFT code, with the same PAW files. A threshold shift is the vacuum step of a blank, which is the same stack with a layer of HfO₂, less this stack's.", "check_against_measurements": "This method missed its check: for six elements, differences between mean shifts were 0.32 V off, where 0.25 was allowed and predicting no change gives 0.44. That supports a large change's direction, and not its size. The other quantities are unchecked. Measured with Al alone, in other stacks: +40 mV for each 10¹⁴/cm² (Suarez-Segovia et al., IEEE Electron Device Letters), and +0.12 V for 0.56 nm of its oxide (Zheng et al., IEEE Transactions on Electron Devices, 2022). No measured shift was compared for Ce.", "limits": "There is no silicon channel, gate metal or fixed charge, and the layer was put at the interface by hand. The potentials have no explicit long-range electrostatics. PET-MAD's energies favour large dipoles more than r²SCAN's do, so it probably exaggerates differences between layers. The slab's free faces can set its gap. The melt's height is fixed by an assumed volume for each oxide, which the added thickness mostly repeats.", "note": "This is one small glass. Its step scatters from glass to glass by 0.6 to 1.2 V, depending on the layer, so only the mean of many is a prediction. A state's shares are as the DFT code divides it among the atoms, and another division would give other shares.", "zero_of_the_shifts": "The blank only adds HfO₂ to HfO₂, which should shift nothing, yet its vacuum step lies 0.26 ± 0.05 V from that of the stack with no layer, for an unknown cause. So the zero of these shifts is unsure by about that much, and those from the blank were mostly more negative than the measured ones. This layer's mean shift is negative from the blank and positive from the stack with no layer, so the calculation doesn't show which way it moves a threshold.", "threshold_shift_of_all_cells_V": {"mean": -0.021, "standard_error": 0.073, "cells": 122, "mean_from_the_stack_with_no_layer": 0.248}, "r2SCAN": {"vacuum_step_hafnia_less_silica_eV": -1.606, "slab_gap_eV": 1.547, "highest_filled_state_shares": {"O": 0.94, "Si": 0.01, "Hf": 0.03, "Al": 0.02, "Ce": 0.0}, "lowest_empty_state_shares": {"O": 0.03, "Si": 0.0, "Hf": 0.0, "Al": 0.0, "Ce": 0.96}, "threshold_shift_V": -0.322, "largest_force_left_eV_per_angstrom": 0.12, "dopants": {"Al": {"effective_coordination_number": 4.49, "oxygen_bond_angstrom": 1.805, "share_of_its_oxygens_on_Si": 0.35, "share_of_its_oxygens_on_Hf": 0.61}, "Ce": {"effective_coordination_number": 4.72, "oxygen_bond_angstrom": 2.207, "share_of_its_oxygens_on_Si": 0.3, "share_of_its_oxygens_on_Hf": 0.5}}, "Si_O_Si_bridges": 41, "oxygens_on_one_Si": 14, "O_O_bonds": 0}, "structure_from_the_learned_potentials": {"cell_angstrom": [10.5, 10.5, 29.0], "elements": "O O O O Si O O Si Si Si O O Si O O O O Si Si O O O O O Si Si O Si O O O O O Si Si Si O Si Si Si Si O O O O O O Si O O O O O O O O O O Si Si Si O O Si O O Si O O O Si O O O O O Hf O O Hf O O O O Hf O O O O O O O Hf O Hf O Hf O O Hf O O Hf Hf Hf Hf O Hf Hf O O Hf O O Hf O O O O O O Hf Hf O Hf O O O O O Hf Hf Hf O O Hf O Hf O O Hf O O O O Al O O O O Al O Al O O Ce Al Al Ce O O O O Al O", "tags": "101101000001100010010001011001010111111110001101100101011110111010010001211112222122122111112211122211121112211212122121211121121212222212211222111111111111111111111", "positions_angstrom": [[2.873, 7.773, 9.169], [8.428, 9.501, 7.562], [1.133, 2.545, 9.831], [5.702, 9.318, 17.95], [6.46, 1.243, 6.086], [6.764, 6.911, 12.231], [7.334, 5.438, 5.802], [0.918, 10.482, 6.6], [5.293, 10.36, 8.33], [8.407, 6.592, 6.261], [3.147, 2.494, 6.169], [8.424, 9.292, 14.676], [6.428, 8.136, 11.214], [2.041, 4.934, 6.139], [6.105, 4.55, 8.052], [6.341, 0.931, 7.678], [5.208, 0.114, 9.919], [0.314, 2.493, 8.412], [7.405, 8.448, 8.258], [0.98, 1.902, 12.537], [0.814, 1.424, 7.322], [8.409, 8.034, 5.43], [5.873, 8.886, 7.869], [4.612, 5.579, 9.832], [0.693, 5.272, 7.006], [6.176, 0.478, 11.177], [6.644, 0.595, 15.909], [3.574, 0.929, 6.214], [9.287, 2.164, 8.806], [5.152, 3.088, 10.261], [3.861, 0.274, 7.69], [3.828, 3.694, 12.592], [2.281, 0.068, 5.702], [0.119, 9.283, 11.123], [6.342, 2.181, 15.885], [9.724, 8.812, 13.905], [6.396, 4.247, 12.393], [1.315, 7.89, 8.687], [9.037, 1.467, 10.267], [6.432, 5.667, 13.264], [1.98, 9.527, 13.471], [7.872, 6.982, 7.753], [10.147, 10.115, 5.651], [5.003, 0.852, 5.416], [6.464, 9.595, 11.979], [0.326, 8.171, 9.953], [0.218, 3.897, 7.671], [5.258, 3.197, 11.903], [1.039, 4.387, 11.748], [9.927, 5.966, 6.236], [1.153, 6.205, 8.234], [4.915, 7.966, 10.704], [7.592, 0.254, 5.425], [2.671, 8.27, 14.184], [3.555, 4.084, 8.179], [7.517, 1.064, 10.51], [3.968, 0.465, 16.308], [7.462, 5.744, 14.492], [0.561, 2.923, 11.353], [6.264, 4.364, 6.42], [3.776, 6.909, 10.27], [10.006, 0.153, 10.483], [2.886, 6.465, 11.518], [4.898, 4.13, 9.093], [9.444, 2.668, 11.283], [6.743, 2.852, 5.971], [3.355, 4.049, 6.554], [2.583, 2.655, 14.957], [0.94, 9.397, 7.804], [4.732, 4.597, 5.865], [8.635, 9.6, 5.953], [7.415, 8.329, 9.9], [4.611, 9.555, 21.769], [8.609, 2.477, 17.902], [8.503, 7.696, 19.727], [8.416, 4.366, 19.945], [9.85, 7.848, 18.102], [7.38, 0.809, 23.529], [2.082, 9.553, 21.563], [0.84, 2.555, 23.151], [7.379, 7.811, 23.54], [3.751, 6.445, 18.013], [7.379, 4.304, 23.535], [4.936, 4.309, 23.577], [7.1, 9.173, 16.152], [4.936, 7.803, 23.58], [4.615, 2.557, 21.764], [5.617, 7.976, 15.548], [8.551, 0.755, 19.912], [8.27, 7.374, 16.796], [3.326, 4.48, 19.856], [3.4, 2.605, 18.09], [6.085, 2.556, 23.158], [9.858, 9.555, 21.772], [4.591, 4.348, 18.041], [3.211, 7.844, 20.024], [7.257, 2.616, 19.4], [4.938, 0.808, 23.58], [7.331, 6.064, 21.58], [6.083, 9.555, 23.161], [3.233, 0.716, 19.916], [8.338, 9.682, 17.846], [9.71, 0.753, 18.101], [0.834, 6.056, 23.154], [1.984, 2.764, 19.484], [1.829, 9.553, 19.462], [0.39, 9.522, 17.899], [3.496, 7.806, 22.049], [6.079, 6.056, 23.161], [9.164, 4.852, 16.549], [7.597, 3.018, 15.413], [8.744, 7.807, 22.062], [5.093, 2.531, 14.816], [7.329, 9.557, 21.576], [7.117, 5.91, 19.492], [4.614, 6.058, 21.761], [10.192, 4.309, 23.582], [5.922, 4.199, 19.624], [2.133, 7.809, 23.527], [6.486, 5.485, 17.536], [9.86, 6.059, 21.768], [1.948, 6.11, 19.275], [7.074, 9.522, 19.477], [6.065, 0.859, 19.467], [3.5, 4.307, 22.046], [10.383, 3.483, 14.789], [0.941, 4.357, 19.051], [2.086, 2.558, 21.563], [5.938, 7.623, 19.667], [2.133, 4.303, 23.52], [4.416, 0.668, 18.165], [3.501, 0.806, 22.046], [8.747, 4.308, 22.06], [10.193, 0.807, 23.58], [9.862, 2.559, 21.768], [0.838, 9.553, 23.153], [5.857, 2.594, 17.445], [8.75, 0.807, 22.058], [2.133, 0.804, 23.517], [10.192, 1.485, 16.237], [0.882, 1.756, 14.472], [2.083, 6.062, 21.567], [10.19, 7.804, 23.584], [7.335, 2.562, 21.574], [5.559, 1.606, 12.194], [9.151, 3.065, 16.197], [9.575, 8.794, 12.281], [4.921, 5.68, 13.909], [0.823, 6.588, 17.36], [2.376, 5.248, 14.157], [4.448, 8.015, 18.714], [1.57, 9.421, 11.896], [3.773, 1.318, 14.888], [10.263, 7.368, 14.408], [0.721, 7.721, 19.672], [0.363, 5.588, 15.318], [7.665, 5.772, 16.228], [2.499, 5.044, 12.37], [3.867, 6.968, 15.445], [3.265, 9.337, 18.132], [0.488, 9.922, 14.2], [0.804, 1.104, 19.251], [4.043, 4.729, 16.139], [3.806, 4.027, 14.522], [2.766, 0.395, 13.81]]}, "structure_after_r2SCAN": {"cell_angstrom": [10.5, 10.5, 29.0], "elements": "O O O O Si O O Si Si Si O O Si O O O O Si Si O O O O O Si Si O Si O O O O O Si Si Si O Si Si Si Si O O O O O O Si O O O O O O O O O O Si Si Si O O Si O O Si O O O Si O O O O O Hf O O Hf O O O O Hf O O O O O O O Hf O Hf O Hf O O Hf O O Hf Hf Hf Hf O Hf Hf O O Hf O O Hf O O O O O O Hf Hf O Hf O O O O O Hf Hf Hf O O Hf O Hf O O Hf O O O O Al O O O O Al O Al O O Ce Al Al Ce O O O O Al O", "tags": "101101000001100010010001011001010111111110001101100101011110111010010001211112222122122111112211122211121112211212122121211121121212222212211222111111111111111111111", "positions_angstrom": [[2.923, 7.773, 9.079], [8.428, 9.501, 7.562], [1.166, 2.567, 9.801], [5.963, 9.277, 17.71], [6.46, 1.243, 6.086], [6.857, 6.863, 12.108], [7.334, 5.438, 5.802], [0.918, 10.482, 6.6], [5.293, 10.36, 8.33], [8.407, 6.592, 6.261], [3.147, 2.494, 6.169], [8.703, 9.344, 14.575], [6.453, 8.12, 11.172], [2.041, 4.934, 6.139], [6.105, 4.55, 8.052], [6.341, 0.931, 7.678], [5.232, 0.092, 9.921], [0.314, 2.493, 8.412], [7.405, 8.448, 8.258], [1.083, 1.816, 12.419], [0.814, 1.424, 7.322], [8.409, 8.034, 5.43], [5.873, 8.886, 7.869], [4.608, 5.545, 9.874], [0.693, 5.272, 7.006], [6.214, 0.431, 11.165], [6.811, 0.572, 15.726], [3.574, 0.929, 6.214], [9.287, 2.164, 8.806], [5.208, 3.025, 10.182], [3.861, 0.274, 7.69], [3.934, 3.717, 12.458], [2.281, 0.068, 5.702], [0.222, 9.294, 11.008], [6.598, 2.174, 15.649], [9.972, 8.817, 13.793], [6.53, 4.186, 12.238], [1.347, 7.879, 8.635], [9.074, 1.442, 10.254], [6.596, 5.596, 13.109], [2.22, 9.505, 13.244], [7.872, 6.982, 7.753], [10.147, 10.115, 5.651], [5.003, 0.852, 5.416], [6.464, 9.551, 11.988], [0.36, 8.128, 9.898], [0.218, 3.897, 7.671], [5.35, 3.16, 11.804], [1.088, 4.345, 11.779], [9.927, 5.966, 6.236], [1.153, 6.205, 8.234], [4.936, 7.946, 10.675], [7.592, 0.254, 5.425], [2.926, 8.247, 13.936], [3.555, 4.084, 8.179], [7.572, 1.003, 10.534], [4.179, 0.471, 16.041], [7.675, 5.667, 14.291], [0.606, 2.898, 11.323], [6.264, 4.364, 6.42], [3.782, 6.918, 10.214], [10.085, 0.154, 10.39], [2.833, 6.499, 11.426], [4.898, 4.13, 9.093], [9.494, 2.63, 11.286], [6.743, 2.852, 5.971], [3.355, 4.049, 6.554], [2.835, 2.616, 14.737], [0.94, 9.397, 7.804], [4.732, 4.597, 5.865], [8.635, 9.6, 5.953], [7.447, 8.358, 9.889], [4.9, 9.546, 21.503], [8.88, 2.456, 17.662], [8.799, 7.693, 19.488], [8.71, 4.369, 19.667], [10.13, 7.834, 17.858], [7.669, 0.799, 23.263], [2.371, 9.544, 21.297], [1.129, 2.546, 22.885], [7.669, 7.802, 23.274], [4.031, 6.47, 17.763], [7.669, 4.294, 23.269], [5.226, 4.3, 23.311], [7.313, 9.152, 15.955], [5.226, 7.794, 23.314], [4.905, 2.548, 21.498], [5.867, 7.926, 15.314], [8.829, 0.741, 19.661], [8.493, 7.334, 16.612], [3.612, 4.474, 19.595], [3.707, 2.574, 17.851], [6.374, 2.546, 22.892], [10.148, 9.545, 21.506], [4.865, 4.337, 17.817], [3.495, 7.841, 19.765], [7.53, 2.621, 19.149], [5.227, 0.798, 23.314], [7.62, 6.054, 21.314], [6.373, 9.546, 22.895], [3.519, 0.697, 19.647], [8.602, 9.656, 17.606], [9.974, 0.722, 17.88], [1.124, 6.046, 22.888], [2.279, 2.743, 19.222], [2.116, 9.549, 19.203], [0.659, 9.505, 17.662], [3.786, 7.796, 21.782], [6.369, 6.047, 22.895], [9.362, 4.806, 16.336], [7.891, 2.905, 15.121], [9.033, 7.798, 21.796], [5.33, 2.576, 14.631], [7.619, 9.548, 21.31], [7.41, 5.908, 19.238], [4.903, 6.048, 21.495], [10.481, 4.3, 23.316], [6.212, 4.206, 19.402], [2.422, 7.799, 23.261], [6.696, 5.468, 17.287], [10.149, 6.05, 21.502], [2.235, 6.097, 19.021], [7.35, 9.51, 19.237], [6.349, 0.847, 19.168], [3.789, 4.297, 21.78], [10.672, 3.427, 14.649], [1.241, 4.338, 18.779], [2.376, 2.549, 21.297], [6.221, 7.612, 19.43], [2.422, 4.293, 23.254], [4.687, 0.648, 17.889], [3.791, 0.796, 21.78], [9.037, 4.298, 21.794], [10.482, 0.798, 23.314], [10.152, 2.55, 21.502], [1.128, 9.544, 22.887], [6.157, 2.644, 17.196], [9.039, 0.797, 21.792], [2.422, 0.794, 23.251], [10.426, 1.415, 16.02], [1.149, 1.659, 14.334], [2.373, 6.053, 21.301], [10.48, 7.794, 23.318], [7.624, 2.552, 21.308], [5.593, 1.575, 12.166], [9.397, 3.011, 15.97], [9.723, 8.814, 12.196], [5.109, 5.603, 13.807], [1.09, 6.561, 17.084], [2.557, 5.269, 14.034], [4.733, 8.011, 18.474], [1.713, 9.431, 11.702], [4.05, 1.307, 14.6], [10.484, 7.367, 14.277], [1.007, 7.695, 19.402], [0.554, 5.522, 15.118], [7.888, 5.765, 16.012], [2.584, 5.036, 12.252], [4.07, 6.962, 15.272], [3.538, 9.32, 17.868], [0.769, 9.882, 14.062], [1.091, 1.098, 18.989], [4.163, 4.722, 15.985], [3.995, 4.031, 14.371], [3.024, 0.368, 13.547]]}, "run_times": ["melt and quench of 2 cells with the learned potential PET-MAD, 64 runs (165 atoms): 2,062 to 5,563 s each on 4 vCPUs (AMD EPYC, Intel Xeon).", "r²SCAN relaxation, 128 runs (165 atoms): 349 to 7,947 s each on 16 vCPUs (AMD EPYC, Intel Xeon).", "HSE06 single point, 4 runs (165 atoms): 695 to 924 s each on 16 vCPUs (AMD EPYC)."]}